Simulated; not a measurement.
{"material": "amorphous In₀.₆Y₀.₄O₁.₅ on GaN", "family": "amorphous insulators on GaN and silicon carbide", "design": {"channel": "GaN", "host": "In", "guest": "Y", "share": 0.4, "nitrogen": 0}, "what": "one periodic stack of amorphous In₀.₆Y₀.₄O₁.₅ and GaN(0001), with two interfaces", "formula": "Ga120In28Y18H18N120O78", "method": "Quenched from the melt with the learned potential PET-MAD, and partly relaxed in r²SCAN with the channel's inner planes held. The barriers use this stack's line-up, HSE06 edges for the channel, and dielectric-dependent PBE0 edges for the vibrating glass. The channel is two mirrored halves, whose backs are capped with hydrogen and face each other across a gap.", "check_against_measurements": {"summary": "Barriers for holes were compared with 18 photoemission values from three groups, mostly of simple oxides on GaN. A change of insulator within one group's values was 0.63 eV off, against 1.03 eV for predicting no change, but among the metal oxides alone it was hardly better than predicting no change. Barriers for electrons failed the same check (1.6 eV off, no better than no change), and oxynitrides, the interface's own dipole and the other properties are unchecked.", "properties": {"barrier for holes": {"bar": "missed, with an error in a change of 0.63 eV, where 0.5 was allowed and predicting no change gives 1.03", "least_change_taken_as_resolved": "0.65 eV"}}, "failed": {"barrier for electrons": "an error in a change of 1.63 eV, against a bar of 0.50 and 1.60 for predicting no change"}}, "known_limit": "Against 12 measured cases on GaN and SiC, ten of this method's conduction edges were within about 0.8 eV, as often high as low. MgO's was about 3 eV too low, and that of an oxide of Al and Ti 1.5 eV too high. So a change in the barrier for electrons between insulators was no better than predicting none.", "caveats": ["By our own rule, a cell is partly crystallised if its cations' strongest Bragg peak is over half a perfect crystal's. Glassy ones have 0.15 to 0.4 of it, and some lie between.", "The hybrid's gaps of these glasses can miss those of real films by about 2 eV either way. Silica's is 9.9 eV against a measured 8.9 (Afanas'ev and Stesmans, 2000), and MgO's barriers on GaN are 2.3 eV for holes and 0.1 for electrons, against a measured 1.2 and 2.8 (Supardan and colleagues, 2019)."], "quench_ps": 13.8, "partly_crystallised": false, "strongest_bragg_peak_of_the_cations": 0.219, "barriers_ev": {"electrons": -1.116, "holes": 1.715}, "r2scan_gap_at_one_k_point_ev": 1.234, "largest_force_left_ev_angstrom": 0.048, "structure_from_learned_potential": {"lattice_angstrom": [[9.567, 5.524, 0.0], [-9.567, 5.524, 0.0], [0.0, 0.0, 47.879]], "sites_fractional": [["Ga", 0.0005, 0.5041, 0.5861], ["Ga", 0.1774, 0.8403, 0.5881], ["Ga", 0.0019, 0.9995, 0.5859], ["Ga", 0.1682, 0.3338, 0.584], ["Ga", 0.3376, 0.6705, 0.5855], ["Ga", 0.3358, 0.1689, 0.5841], ["Ga", 0.5027, 0.5024, 0.585], ["Ga", 0.671, 0.8379, 0.5879], ["Ga", 0.5056, 0.0023, 0.5861], ["Ga", 0.6695, 0.3346, 0.5863], ["Ga", 0.8348, 0.6685, 0.5854], ["Ga", 0.8364, 0.1716, 0.588], ["N", 0.1698, 0.6706, 0.5732], ["N", 0.3391, 0.0029, 0.5722], ["N", 0.1667, 0.1665, 0.5718], ["N", 0.3354, 0.5014, 0.5721], ["N", 0.5042, 0.8354, 0.5725], ["N", 0.5043, 0.3369, 0.572], ["N", 0.6688, 0.671, 0.5727], ["N", 0.8362, 0.0042, 0.5735], ["N", 0.6717, 0.1698, 0.5727], ["N", 0.8346, 0.5021, 0.5722], ["N", 0.0057, 0.8342, 0.5732], ["N", 0.0014, 0.3362, 0.5728], ["Ga", 0.167, 0.6675, 0.5324], ["Ga", 0.3339, 0.9995, 0.5319], ["Ga", 0.1663, 0.1662, 0.5314], ["Ga", 0.3337, 0.5004, 0.5316], ["Ga", 0.501, 0.8338, 0.5321], ["Ga", 0.5011, 0.334, 0.5317], ["Ga", 0.6671, 0.6679, 0.532], ["Ga", 0.8333, 0.0007, 0.5326], ["Ga", 0.6676, 0.1671, 0.5322], ["Ga", 0.8333, 0.5, 0.5319], ["Ga", 0.0013, 0.8335, 0.5324], ["Ga", 0.9992, 0.3332, 0.5321], ["N", 0.0, 0.5, 0.5184], ["N", 0.1667, 0.8333, 0.5184], ["N", 0.0, 0.0, 0.5184], ["N", 0.1667, 0.3333, 0.5184], ["N", 0.3333, 0.6667, 0.5184], ["N", 0.3333, 0.1667, 0.5184], ["N", 0.5, 0.5, 0.5184], ["N", 0.6667, 0.8333, 0.5184], ["N", 0.5, 0.0, 0.5184], ["N", 0.6667, 0.3333, 0.5184], ["N", 0.8333, 0.6667, 0.5184], ["N", 0.8333, 0.1667, 0.5184], ["Ga", 0.0, 0.5, 0.4775], ["Ga", 0.1667, 0.8333, 0.4775], ["Ga", 0.0, 0.0, 0.4775], ["Ga", 0.1667, 0.3333, 0.4775], ["Ga", 0.3333, 0.6667, 0.4775], ["Ga", 0.3333, 0.1667, 0.4775], ["Ga", 0.5, 0.5, 0.4775], ["Ga", 0.6667, 0.8333, 0.4775], ["Ga", 0.5, 0.0, 0.4775], ["Ga", 0.6667, 0.3333, 0.4775], ["Ga", 0.8333, 0.6667, 0.4775], ["Ga", 0.8333, 0.1667, 0.4775], ["N", 0.1667, 0.6667, 0.4641], ["N", 0.3333, 1.0, 0.4641], ["N", 0.1667, 0.1667, 0.4641], ["N", 0.3333, 0.5, 0.4641], ["N", 0.5, 0.8333, 0.4641], ["N", 0.5, 0.3333, 0.4641], ["N", 0.6667, 0.6667, 0.4641], ["N", 0.8333, 1.0, 0.4641], ["N", 0.6667, 0.1667, 0.4641], ["N", 0.8333, 0.5, 0.4641], ["N", 0.0, 0.8333, 0.4641], ["N", 1.0, 0.3333, 0.4641], ["Ga", 0.1667, 0.6667, 0.4233], ["Ga", 0.3333, 1.0, 0.4233], ["Ga", 0.1667, 0.1667, 0.4233], ["Ga", 0.3333, 0.5, 0.4233], ["Ga", 0.5, 0.8333, 0.4233], ["Ga", 0.5, 0.3333, 0.4233], ["Ga", 0.6667, 0.6667, 0.4233], ["Ga", 0.8333, 1.0, 0.4233], ["Ga", 0.6667, 0.1667, 0.4233], ["Ga", 0.8333, 0.5, 0.4233], ["Ga", 0.0, 0.8333, 0.4233], ["Ga", 1.0, 0.3333, 0.4233], ["N", 0.0, 0.5, 0.4099], ["N", 0.1667, 0.8333, 0.4099], ["N", 0.0, 0.0, 0.4099], ["N", 0.1667, 0.3333, 0.4099], ["N", 0.3333, 0.6667, 0.4099], ["N", 0.3333, 0.1667, 0.4099], ["N", 0.5, 0.5, 0.4099], ["N", 0.6667, 0.8333, 0.4099], ["N", 0.5, 0.0, 0.4099], ["N", 0.6667, 0.3333, 0.4099], ["N", 0.8333, 0.6667, 0.4099], ["N", 0.8333, 0.1667, 0.4099], ["Ga", 0.0, 0.5, 0.369], ["Ga", 0.1667, 0.8333, 0.369], ["Ga", 0.0, 0.0, 0.369], ["Ga", 0.1667, 0.3333, 0.369], ["Ga", 0.3333, 0.6667, 0.369], ["Ga", 0.3333, 0.1667, 0.369], ["Ga", 0.5, 0.5, 0.369], ["Ga", 0.6667, 0.8333, 0.369], ["Ga", 0.5, 0.0, 0.369], ["Ga", 0.6667, 0.3333, 0.369], ["Ga", 0.8333, 0.6667, 0.369], ["Ga", 0.8333, 0.1667, 0.369], ["N", 0.1667, 0.6667, 0.3557], ["N", 0.3333, 1.0, 0.3557], ["N", 0.1667, 0.1667, 0.3557], ["N", 0.3333, 0.5, 0.3557], ["N", 0.5, 0.8333, 0.3557], ["N", 0.5, 0.3333, 0.3557], ["N", 0.6667, 0.6667, 0.3557], ["N", 0.8333, 1.0, 0.3557], ["N", 0.6667, 0.1667, 0.3557], ["N", 0.8333, 0.5, 0.3557], ["N", 0.0, 0.8333, 0.3557], ["N", 1.0, 0.3333, 0.3557], ["H", 0.3333, 1.0, 0.3344], ["H", 0.1667, 0.1667, 0.3344], ["H", 0.3333, 0.5, 0.3344], ["H", 0.5, 0.8333, 0.3344], ["H", 0.6667, 0.6667, 0.3344], ["H", 0.6667, 0.1667, 0.3344], ["H", 0.8333, 0.5, 0.3344], ["H", 0.0, 0.8333, 0.3344], ["H", 1.0, 0.3333, 0.3344], ["Ga", 0.0015, 0.4996, 0.9998], ["Ga", 0.1682, 0.8317, 0.9984], ["Ga", 0.9967, 0.9966, 0.9995], ["Ga", 0.1665, 0.3305, 1.0], ["Ga", 0.3308, 0.661, 0.0005], ["Ga", 0.3308, 0.1617, 0.0013], ["Ga", 0.4961, 0.4981, 0.999], ["Ga", 0.6654, 0.832, 0.9994], ["Ga", 0.5002, 0.9949, 0.0011], ["Ga", 0.6655, 0.3271, 0.0], ["Ga", 0.8296, 0.6624, 0.0002], ["Ga", 0.8339, 0.1651, 0.0], ["N", 0.1657, 0.6655, 0.0135], ["N", 0.3332, 0.9958, 0.0137], ["N", 0.1637, 0.1618, 0.0136], ["N", 0.3319, 0.4959, 0.014], ["N", 0.4984, 0.8283, 0.0137], ["N", 0.4999, 0.3318, 0.0127], ["N", 0.664, 0.664, 0.013], ["N", 0.8325, 0.9983, 0.0136], ["N", 0.6657, 0.1632, 0.0139], ["N", 0.8309, 0.4958, 0.013], ["N", 0.9992, 0.8298, 0.0124], ["N", 0.0005, 0.3328, 0.0132], ["Ga", 0.1667, 0.6668, 0.0539], ["Ga", 0.333, 0.9988, 0.0542], ["Ga", 0.1659, 0.166, 0.0541], ["Ga", 0.3333, 0.4995, 0.0542], ["Ga", 0.5001, 0.8325, 0.0542], ["Ga", 0.5004, 0.3338, 0.0538], ["Ga", 0.6661, 0.6664, 0.0538], ["Ga", 0.8333, 0.9998, 0.054], ["Ga", 0.6667, 0.1663, 0.0543], ["Ga", 0.8332, 0.4995, 0.0539], ["Ga", 0.0005, 0.8332, 0.0535], ["Ga", 0.0003, 0.3335, 0.0539], ["N", 0.0, 0.5, 0.0676], ["N", 0.1667, 0.8333, 0.0676], ["N", 0.0, 0.0, 0.0676], ["N", 0.1667, 0.3333, 0.0676], ["N", 0.3333, 0.6667, 0.0676], ["N", 0.3333, 0.1667, 0.0676], ["N", 0.5, 0.5, 0.0676], ["N", 0.6667, 0.8333, 0.0676], ["N", 0.5, 0.0, 0.0676], ["N", 0.6667, 0.3333, 0.0676], ["N", 0.8333, 0.6667, 0.0676], ["N", 0.8333, 0.1667, 0.0676], ["Ga", 0.0, 0.5, 0.1085], ["Ga", 0.1667, 0.8333, 0.1085], ["Ga", 0.0, 0.0, 0.1085], ["Ga", 0.1667, 0.3333, 0.1085], ["Ga", 0.3333, 0.6667, 0.1085], ["Ga", 0.3333, 0.1667, 0.1085], ["Ga", 0.5, 0.5, 0.1085], ["Ga", 0.6667, 0.8333, 0.1085], ["Ga", 0.5, 0.0, 0.1085], ["Ga", 0.6667, 0.3333, 0.1085], ["Ga", 0.8333, 0.6667, 0.1085], ["Ga", 0.8333, 0.1667, 0.1085], ["N", 0.1667, 0.6667, 0.1219], ["N", 0.3333, 1.0, 0.1219], ["N", 0.1667, 0.1667, 0.1219], ["N", 0.3333, 0.5, 0.1219], ["N", 0.5, 0.8333, 0.1219], ["N", 0.5, 0.3333, 0.1219], ["N", 0.6667, 0.6667, 0.1219], ["N", 0.8333, 1.0, 0.1219], ["N", 0.6667, 0.1667, 0.1219], ["N", 0.8333, 0.5, 0.1219], ["N", 0.0, 0.8333, 0.1219], ["N", 1.0, 0.3333, 0.1219], ["Ga", 0.1667, 0.6667, 0.1627], ["Ga", 0.3333, 1.0, 0.1627], ["Ga", 0.1667, 0.1667, 0.1627], ["Ga", 0.3333, 0.5, 0.1627], ["Ga", 0.5, 0.8333, 0.1627], ["Ga", 0.5, 0.3333, 0.1627], ["Ga", 0.6667, 0.6667, 0.1627], ["Ga", 0.8333, 1.0, 0.1627], ["Ga", 0.6667, 0.1667, 0.1627], ["Ga", 0.8333, 0.5, 0.1627], ["Ga", 0.0, 0.8333, 0.1627], ["Ga", 1.0, 0.3333, 0.1627], ["N", 0.0, 0.5, 0.1761], ["N", 0.1667, 0.8333, 0.1761], ["N", 0.0, 0.0, 0.1761], ["N", 0.1667, 0.3333, 0.1761], ["N", 0.3333, 0.6667, 0.1761], ["N", 0.3333, 0.1667, 0.1761], ["N", 0.5, 0.5, 0.1761], ["N", 0.6667, 0.8333, 0.1761], ["N", 0.5, 0.0, 0.1761], ["N", 0.6667, 0.3333, 0.1761], ["N", 0.8333, 0.6667, 0.1761], ["N", 0.8333, 0.1667, 0.1761], ["Ga", 0.0, 0.5, 0.217], ["Ga", 0.1667, 0.8333, 0.217], ["Ga", 0.0, 0.0, 0.217], ["Ga", 0.1667, 0.3333, 0.217], ["Ga", 0.3333, 0.6667, 0.217], ["Ga", 0.3333, 0.1667, 0.217], ["Ga", 0.5, 0.5, 0.217], ["Ga", 0.6667, 0.8333, 0.217], ["Ga", 0.5, 0.0, 0.217], ["Ga", 0.6667, 0.3333, 0.217], ["Ga", 0.8333, 0.6667, 0.217], ["Ga", 0.8333, 0.1667, 0.217], ["N", 0.1667, 0.6667, 0.2303], ["N", 0.3333, 1.0, 0.2303], ["N", 0.1667, 0.1667, 0.2303], ["N", 0.3333, 0.5, 0.2303], ["N", 0.5, 0.8333, 0.2303], ["N", 0.5, 0.3333, 0.2303], ["N", 0.6667, 0.6667, 0.2303], ["N", 0.8333, 1.0, 0.2303], ["N", 0.6667, 0.1667, 0.2303], ["N", 0.8333, 0.5, 0.2303], ["N", 0.0, 0.8333, 0.2303], ["N", 1.0, 0.3333, 0.2303], ["H", 0.3333, 1.0, 0.2516], ["H", 0.1667, 0.1667, 0.2516], ["H", 0.3333, 0.5, 0.2516], ["H", 0.5, 0.8333, 0.2516], ["H", 0.6667, 0.6667, 0.2516], ["H", 0.6667, 0.1667, 0.2516], ["H", 0.8333, 0.5, 0.2516], ["H", 0.0, 0.8333, 0.2516], ["H", 1.0, 0.3333, 0.2516], ["In", 0.5517, 0.1779, 0.7141], ["Y", 0.0177, 0.2634, 0.8757], ["O", 0.6625, 0.7797, 0.7962], ["O", 0.9998, 0.8441, 0.6853], ["In", 0.1536, 0.1226, 0.8214], ["In", 0.013, 0.7389, 0.8116], ["O", 0.5185, 0.0106, 0.624], ["O", 0.6759, 0.8497, 0.9613], ["O", 0.6643, 0.8438, 0.6262], ["O", 0.3368, 0.176, 0.6219], ["Y", 0.3367, 0.7994, 0.9342], ["O", 0.1663, 0.3298, 0.6233], ["O", 0.7646, 0.7482, 0.8499], ["O", 0.5084, 0.9702, 0.8014], ["O", 0.8376, 0.0576, 0.7856], ["O", 0.4602, 0.2723, 0.9138], ["Y", 0.4157, 0.0822, 0.6505], ["O", 0.3569, 0.2197, 0.7275], ["O", 0.3215, 0.1441, 0.9631], ["Y", 0.8387, 0.355, 0.6567], ["O", 0.4899, 0.3149, 0.6701], ["O", 0.679, 0.4512, 0.8446], ["O", 0.8448, 0.1805, 0.6273], ["O", 0.311, 0.2924, 0.8429], ["In", 0.4769, 0.1377, 0.9408], ["Y", 0.5082, 0.6785, 0.6524], ["O", 0.7614, 0.1854, 0.736], ["Y", 0.8675, 0.8752, 0.7677], ["In", 0.4746, 0.7801, 0.8181], ["In", 0.4855, 0.9783, 0.8666], ["In", 0.6485, 0.0374, 0.767], ["O", 0.739, 0.8848, 0.9053], ["O", 0.5186, 0.1681, 0.8548], ["In", 0.5857, 0.725, 0.88], ["O", 0.4788, 0.6075, 0.8411], ["In", 0.8284, 0.8311, 0.9386], ["O", 0.4947, 0.4734, 0.7851], ["In", 0.8184, 0.6783, 0.7007], ["O", 0.6034, 0.5496, 0.8947], ["O", 0.3305, 0.8087, 0.8452], ["O", 0.1095, 0.3155, 0.7375], ["O", 0.1971, 0.8657, 0.6267], ["O", 0.8564, 0.2252, 0.8363], ["Y", 0.2929, 0.3053, 0.7618], ["Y", 0.6691, 0.0077, 0.6543], ["O", 0.4074, 0.6825, 0.9038], ["O", 0.8297, 0.1722, 0.962], ["O", 0.1908, 0.3092, 0.9054], ["O", 0.1707, 0.792, 0.782], ["In", 0.6689, 0.4965, 0.6465], ["O", 0.6148, 0.9029, 0.8526], ["O", 0.1515, 0.6821, 0.9079], ["O", 0.8284, 0.6692, 0.624], ["O", 0.508, 0.835, 0.6796], ["O", 0.4625, 0.0211, 0.7458], ["In", 0.2076, 0.4663, 0.7073], ["In", 0.4175, 0.8513, 0.7151], ["O", 0.323, 0.4906, 0.6713], ["In", 0.0086, 0.8202, 0.6425], ["O", 0.0404, 0.3835, 0.6765], ["O", 0.1403, 0.2895, 0.7982], ["O", 0.4921, 0.4997, 0.9603], ["In", 0.3327, 0.3267, 0.6466], ["In", 0.8614, 0.344, 0.9372], ["Y", 0.1669, 0.1581, 0.9378], ["O", 0.2392, 0.6568, 0.7255], ["O", 0.8455, 0.2117, 0.9052], ["In", 0.6462, 0.5928, 0.8174], ["O", 0.7507, 0.6881, 0.7405], ["In", 0.1677, 0.5063, 0.6426], ["O", 0.8523, 0.0708, 0.683], ["In", 0.1839, 0.6192, 0.767], ["In", 0.7014, 0.2784, 0.8325], ["O", 0.5026, 0.5028, 0.6243], ["In", 0.9401, 0.2752, 0.7947], ["Y", 0.6384, 0.4724, 0.9352], ["O", 0.6805, 0.3396, 0.6246], ["O", 0.0092, 0.6578, 0.8494], ["Y", 0.3291, 0.498, 0.9335], ["O", 0.6251, 0.6063, 0.6807], ["O", 0.503, 0.9871, 0.9621], ["O", 0.8224, 0.622, 0.7919], ["O", 0.3246, 0.6463, 0.9625], ["O", 0.8296, 0.4909, 0.9129], ["O", 0.9923, 0.9956, 0.9606], ["O", 0.3405, 0.6613, 0.6239], ["In", 0.4974, 0.421, 0.7065], ["O", 0.282, 0.1275, 0.7889], ["O", 0.8175, 0.6543, 0.961], ["Y", 0.1739, 0.0367, 0.7068], ["O", 0.9954, 0.9872, 0.6243], ["O", 0.3969, 0.4983, 0.7315], ["O", 0.5633, 0.8403, 0.7449], ["O", 0.1447, 0.4607, 0.8522], ["O", 0.6349, 0.169, 0.6753], ["O", 0.7109, 0.2623, 0.7897], ["Y", 0.7752, 0.4431, 0.7639], ["In", 0.2883, 0.4539, 0.8246], ["O", 0.01, 0.0914, 0.8527], ["O", 0.6612, 0.3108, 0.96], ["Y", 0.4794, 0.3396, 0.8709], ["O", 0.9926, 0.9188, 0.8072], ["O", 0.4943, 0.9985, 0.9095], ["O", 0.1807, 0.3248, 0.9621], ["O", 0.8303, 0.5283, 0.6762], ["O", 0.9851, 0.4669, 0.7766], ["O", 0.6486, 0.3872, 0.7268], ["Y", 0.8159, 0.9559, 0.8322], ["In", 0.5403, 0.652, 0.759], ["O", 0.3352, 0.6127, 0.7912], ["Y", 0.0079, 0.1494, 0.6507], ["In", 0.3506, 0.9918, 0.783], ["In", 0.0029, 0.6746, 0.9371], ["O", 0.3492, 0.9911, 0.6947], ["O", 0.9451, 0.7891, 0.9103], ["Y", 0.8382, 0.6344, 0.877], ["Y", 0.6936, 0.0162, 0.9316], ["In", 0.9208, 0.1506, 0.722], ["O", 0.0019, 0.0182, 0.7361], ["In", 0.1786, 0.6466, 0.8679], ["O", 0.1842, 0.1702, 0.6747], ["O", 0.9987, 0.509, 0.9612], ["O", 0.9969, 0.5015, 0.6246], ["O", 0.1778, 0.8256, 0.9599]]}, "structure_after_r2scan": {"lattice_angstrom": [[9.567, 5.524, 0.0], [-9.567, 5.524, 0.0], [0.0, 0.0, 47.879]], "sites_fractional": [["Ga", 0.9999, 0.5025, 0.5858], ["Ga", 0.1749, 0.838, 0.5879], ["Ga", 1.0, 0.9964, 0.5855], ["Ga", 0.1668, 0.3318, 0.5839], ["Ga", 0.3364, 0.6687, 0.5858], ["Ga", 0.3346, 0.1665, 0.5842], ["Ga", 0.5011, 0.5003, 0.5851], ["Ga", 0.6687, 0.8352, 0.5878], ["Ga", 0.5035, 0.0009, 0.5861], ["Ga", 0.6685, 0.333, 0.586], ["Ga", 0.8327, 0.6656, 0.5857], ["Ga", 0.835, 0.1691, 0.5873], ["N", 0.1692, 0.6692, 0.5733], ["N", 0.3372, 0.0006, 0.5723], ["N", 0.1655, 0.1646, 0.572], ["N", 0.3342, 0.4998, 0.5723], ["N", 0.5026, 0.8339, 0.5728], ["N", 0.5029, 0.3351, 0.5722], ["N", 0.6674, 0.6688, 0.573], ["N", 0.8344, 0.0017, 0.5734], ["N", 0.67, 0.1678, 0.5727], ["N", 0.8339, 0.5006, 0.5722], ["N", 0.0034, 0.8312, 0.5732], ["N", 0.0005, 0.3346, 0.5727], ["Ga", 0.167, 0.6675, 0.5323], ["Ga", 0.3337, 0.9993, 0.5318], ["Ga", 0.1662, 0.1661, 0.5314], ["Ga", 0.3337, 0.5004, 0.5316], ["Ga", 0.5007, 0.8337, 0.5322], ["Ga", 0.5009, 0.3338, 0.5317], ["Ga", 0.6669, 0.6676, 0.5321], ["Ga", 0.833, 0.0003, 0.5324], ["Ga", 0.6673, 0.1668, 0.5321], ["Ga", 0.8333, 0.5001, 0.5318], ["Ga", 0.0009, 0.8328, 0.5322], ["Ga", 0.9992, 0.3332, 0.5319], ["N", 0.0, 0.5, 0.5184], ["N", 0.1667, 0.8333, 0.5184], ["N", 0.0, 0.0, 0.5184], ["N", 0.1667, 0.3333, 0.5184], ["N", 0.3333, 0.6667, 0.5184], ["N", 0.3333, 0.1667, 0.5184], ["N", 0.5, 0.5, 0.5184], ["N", 0.6667, 0.8333, 0.5184], ["N", 0.5, 0.0, 0.5184], ["N", 0.6667, 0.3333, 0.5184], ["N", 0.8333, 0.6667, 0.5184], ["N", 0.8333, 0.1667, 0.5184], ["Ga", 0.0, 0.5, 0.4775], ["Ga", 0.1667, 0.8333, 0.4775], ["Ga", 0.0, 0.0, 0.4775], ["Ga", 0.1667, 0.3333, 0.4775], ["Ga", 0.3333, 0.6667, 0.4775], ["Ga", 0.3333, 0.1667, 0.4775], ["Ga", 0.5, 0.5, 0.4775], ["Ga", 0.6667, 0.8333, 0.4775], ["Ga", 0.5, 0.0, 0.4775], ["Ga", 0.6667, 0.3333, 0.4775], ["Ga", 0.8333, 0.6667, 0.4775], ["Ga", 0.8333, 0.1667, 0.4775], ["N", 0.1667, 0.6667, 0.4641], ["N", 0.3333, 1.0, 0.4641], ["N", 0.1667, 0.1667, 0.4641], ["N", 0.3333, 0.5, 0.4641], ["N", 0.5, 0.8333, 0.4641], ["N", 0.5, 0.3333, 0.4641], ["N", 0.6667, 0.6667, 0.4641], ["N", 0.8333, 1.0, 0.4641], ["N", 0.6667, 0.1667, 0.4641], ["N", 0.8333, 0.5, 0.4641], ["N", 0.0, 0.8333, 0.4641], ["N", 1.0, 0.3333, 0.4641], ["Ga", 0.1667, 0.6667, 0.4233], ["Ga", 0.3333, 1.0, 0.4233], ["Ga", 0.1667, 0.1667, 0.4233], ["Ga", 0.3333, 0.5, 0.4233], ["Ga", 0.5, 0.8333, 0.4233], ["Ga", 0.5, 0.3333, 0.4233], ["Ga", 0.6667, 0.6667, 0.4233], ["Ga", 0.8333, 1.0, 0.4233], ["Ga", 0.6667, 0.1667, 0.4233], ["Ga", 0.8333, 0.5, 0.4233], ["Ga", 0.0, 0.8333, 0.4233], ["Ga", 1.0, 0.3333, 0.4233], ["N", 0.0, 0.5, 0.4099], ["N", 0.1667, 0.8333, 0.4099], ["N", 0.0, 0.0, 0.4099], ["N", 0.1667, 0.3333, 0.4099], ["N", 0.3333, 0.6667, 0.4099], ["N", 0.3333, 0.1667, 0.4099], ["N", 0.5, 0.5, 0.4099], ["N", 0.6667, 0.8333, 0.4099], ["N", 0.5, 0.0, 0.4099], ["N", 0.6667, 0.3333, 0.4099], ["N", 0.8333, 0.6667, 0.4099], ["N", 0.8333, 0.1667, 0.4099], ["Ga", 0.0, 0.5, 0.369], ["Ga", 0.1667, 0.8333, 0.369], ["Ga", 0.0, 0.0, 0.369], ["Ga", 0.1667, 0.3333, 0.369], ["Ga", 0.3333, 0.6667, 0.369], ["Ga", 0.3333, 0.1667, 0.369], ["Ga", 0.5, 0.5, 0.369], ["Ga", 0.6667, 0.8333, 0.369], ["Ga", 0.5, 0.0, 0.369], ["Ga", 0.6667, 0.3333, 0.369], ["Ga", 0.8333, 0.6667, 0.369], ["Ga", 0.8333, 0.1667, 0.369], ["N", 0.1667, 0.6667, 0.3557], ["N", 0.3333, 1.0, 0.3557], ["N", 0.1667, 0.1667, 0.3557], ["N", 0.3333, 0.5, 0.3557], ["N", 0.5, 0.8333, 0.3557], ["N", 0.5, 0.3333, 0.3557], ["N", 0.6667, 0.6667, 0.3557], ["N", 0.8333, 1.0, 0.3557], ["N", 0.6667, 0.1667, 0.3557], ["N", 0.8333, 0.5, 0.3557], ["N", 0.0, 0.8333, 0.3557], ["N", 1.0, 0.3333, 0.3557], ["H", 0.3333, 1.0, 0.3344], ["H", 0.1667, 0.1667, 0.3344], ["H", 0.3333, 0.5, 0.3344], ["H", 0.5, 0.8333, 0.3344], ["H", 0.6667, 0.6667, 0.3344], ["H", 0.6667, 0.1667, 0.3344], ["H", 0.8333, 0.5, 0.3344], ["H", 0.0, 0.8333, 0.3344], ["H", 1.0, 0.3333, 0.3344], ["Ga", 0.0011, 0.502, 0.9999], ["Ga", 0.1675, 0.8342, 0.9989], ["Ga", 0.9966, 0.9997, 0.9999], ["Ga", 0.1666, 0.3337, 0.0004], ["Ga", 0.3305, 0.6638, 0.0008], ["Ga", 0.3297, 0.1643, 0.0012], ["Ga", 0.4962, 0.5011, 0.9991], ["Ga", 0.6646, 0.8351, 0.9995], ["Ga", 0.4996, 0.9981, 0.0011], ["Ga", 0.6649, 0.3299, 0.0001], ["Ga", 0.8291, 0.6654, 0.0004], ["Ga", 0.8337, 0.1679, 1.0], ["N", 0.1654, 0.6676, 0.0136], ["N", 0.3328, 0.9989, 0.0136], ["N", 0.1636, 0.1648, 0.0137], ["N", 0.3324, 0.4991, 0.0141], ["N", 0.4979, 0.8315, 0.0136], ["N", 0.4993, 0.334, 0.0125], ["N", 0.6638, 0.6671, 0.013], ["N", 0.8321, 0.001, 0.0136], ["N", 0.6656, 0.166, 0.0137], ["N", 0.8305, 0.4985, 0.0129], ["N", 0.9988, 0.8325, 0.0125], ["N", 0.0002, 0.3352, 0.0132], ["Ga", 0.1665, 0.667, 0.0541], ["Ga", 0.333, 0.9994, 0.0542], ["Ga", 0.1659, 0.1664, 0.0543], ["Ga", 0.3334, 0.4999, 0.0543], ["Ga", 0.5, 0.833, 0.0542], ["Ga", 0.5002, 0.3339, 0.0538], ["Ga", 0.666, 0.6668, 0.0539], ["Ga", 0.8332, 0.0002, 0.0541], ["Ga", 0.6667, 0.1667, 0.0543], ["Ga", 0.8331, 0.4998, 0.054], ["Ga", 0.0003, 0.8335, 0.0537], ["Ga", 0.0002, 0.3337, 0.054], ["N", 0.0, 0.5, 0.0676], ["N", 0.1667, 0.8333, 0.0676], ["N", 0.0, 0.0, 0.0676], ["N", 0.1667, 0.3333, 0.0676], ["N", 0.3333, 0.6667, 0.0676], ["N", 0.3333, 0.1667, 0.0676], ["N", 0.5, 0.5, 0.0676], ["N", 0.6667, 0.8333, 0.0676], ["N", 0.5, 0.0, 0.0676], ["N", 0.6667, 0.3333, 0.0676], ["N", 0.8333, 0.6667, 0.0676], ["N", 0.8333, 0.1667, 0.0676], ["Ga", 0.0, 0.5, 0.1085], ["Ga", 0.1667, 0.8333, 0.1085], ["Ga", 0.0, 0.0, 0.1085], ["Ga", 0.1667, 0.3333, 0.1085], ["Ga", 0.3333, 0.6667, 0.1085], ["Ga", 0.3333, 0.1667, 0.1085], ["Ga", 0.5, 0.5, 0.1085], ["Ga", 0.6667, 0.8333, 0.1085], ["Ga", 0.5, 0.0, 0.1085], ["Ga", 0.6667, 0.3333, 0.1085], ["Ga", 0.8333, 0.6667, 0.1085], ["Ga", 0.8333, 0.1667, 0.1085], ["N", 0.1667, 0.6667, 0.1219], ["N", 0.3333, 1.0, 0.1219], ["N", 0.1667, 0.1667, 0.1219], ["N", 0.3333, 0.5, 0.1219], ["N", 0.5, 0.8333, 0.1219], ["N", 0.5, 0.3333, 0.1219], ["N", 0.6667, 0.6667, 0.1219], ["N", 0.8333, 1.0, 0.1219], ["N", 0.6667, 0.1667, 0.1219], ["N", 0.8333, 0.5, 0.1219], ["N", 0.0, 0.8333, 0.1219], ["N", 1.0, 0.3333, 0.1219], ["Ga", 0.1667, 0.6667, 0.1627], ["Ga", 0.3333, 1.0, 0.1627], ["Ga", 0.1667, 0.1667, 0.1627], ["Ga", 0.3333, 0.5, 0.1627], ["Ga", 0.5, 0.8333, 0.1627], ["Ga", 0.5, 0.3333, 0.1627], ["Ga", 0.6667, 0.6667, 0.1627], ["Ga", 0.8333, 1.0, 0.1627], ["Ga", 0.6667, 0.1667, 0.1627], ["Ga", 0.8333, 0.5, 0.1627], ["Ga", 0.0, 0.8333, 0.1627], ["Ga", 1.0, 0.3333, 0.1627], ["N", 0.0, 0.5, 0.1761], ["N", 0.1667, 0.8333, 0.1761], ["N", 0.0, 0.0, 0.1761], ["N", 0.1667, 0.3333, 0.1761], ["N", 0.3333, 0.6667, 0.1761], ["N", 0.3333, 0.1667, 0.1761], ["N", 0.5, 0.5, 0.1761], ["N", 0.6667, 0.8333, 0.1761], ["N", 0.5, 0.0, 0.1761], ["N", 0.6667, 0.3333, 0.1761], ["N", 0.8333, 0.6667, 0.1761], ["N", 0.8333, 0.1667, 0.1761], ["Ga", 0.0, 0.5, 0.217], ["Ga", 0.1667, 0.8333, 0.217], ["Ga", 0.0, 0.0, 0.217], ["Ga", 0.1667, 0.3333, 0.217], ["Ga", 0.3333, 0.6667, 0.217], ["Ga", 0.3333, 0.1667, 0.217], ["Ga", 0.5, 0.5, 0.217], ["Ga", 0.6667, 0.8333, 0.217], ["Ga", 0.5, 0.0, 0.217], ["Ga", 0.6667, 0.3333, 0.217], ["Ga", 0.8333, 0.6667, 0.217], ["Ga", 0.8333, 0.1667, 0.217], ["N", 0.1667, 0.6667, 0.2303], ["N", 0.3333, 1.0, 0.2303], ["N", 0.1667, 0.1667, 0.2303], ["N", 0.3333, 0.5, 0.2303], ["N", 0.5, 0.8333, 0.2303], ["N", 0.5, 0.3333, 0.2303], ["N", 0.6667, 0.6667, 0.2303], ["N", 0.8333, 1.0, 0.2303], ["N", 0.6667, 0.1667, 0.2303], ["N", 0.8333, 0.5, 0.2303], ["N", 0.0, 0.8333, 0.2303], ["N", 1.0, 0.3333, 0.2303], ["H", 0.3333, 1.0, 0.2516], ["H", 0.1667, 0.1667, 0.2516], ["H", 0.3333, 0.5, 0.2516], ["H", 0.5, 0.8333, 0.2516], ["H", 0.6667, 0.6667, 0.2516], ["H", 0.6667, 0.1667, 0.2516], ["H", 0.8333, 0.5, 0.2516], ["H", 0.0, 0.8333, 0.2516], ["H", 1.0, 0.3333, 0.2516], ["In", 0.6142, 0.2075, 0.7155], ["Y", 0.0142, 0.2791, 0.8765], ["O", 0.6598, 0.7973, 0.7954], ["O", 0.9868, 0.8379, 0.6857], ["In", 0.1587, 0.1446, 0.8225], ["In", 0.0336, 0.7704, 0.8125], ["O", 0.5136, 0.0088, 0.6243], ["O", 0.6733, 0.8546, 0.9614], ["O", 0.6602, 0.8381, 0.6263], ["O", 0.3341, 0.1696, 0.622], ["Y", 0.3359, 0.8068, 0.935], ["O", 0.1639, 0.3262, 0.6234], ["O", 0.7663, 0.7696, 0.8509], ["O", 0.5099, 0.9836, 0.7996], ["O", 0.8405, 0.0717, 0.7856], ["O", 0.4615, 0.2834, 0.9132], ["Y", 0.4007, 0.067, 0.6514], ["O", 0.3335, 0.2226, 0.7284], ["O", 0.3172, 0.1495, 0.9627], ["Y", 0.8398, 0.3522, 0.6549], ["O", 0.4856, 0.3089, 0.6702], ["O", 0.6856, 0.4696, 0.8438], ["O", 0.8422, 0.1752, 0.6268], ["O", 0.3163, 0.3152, 0.8432], ["In", 0.4741, 0.146, 0.9406], ["Y", 0.5065, 0.6741, 0.653], ["O", 0.7737, 0.1847, 0.736], ["Y", 0.8733, 0.8843, 0.7697], ["In", 0.4746, 0.7954, 0.8176], ["In", 0.4888, 0.9949, 0.8668], ["In", 0.6495, 0.034, 0.7661], ["O", 0.7404, 0.8959, 0.9057], ["O", 0.5216, 0.1837, 0.8542], ["In", 0.5871, 0.7393, 0.8802], ["O", 0.4784, 0.6231, 0.8407], ["In", 0.8282, 0.8393, 0.939], ["O", 0.5406, 0.4929, 0.7825], ["In", 0.8113, 0.6662, 0.7015], ["O", 0.6075, 0.5632, 0.8946], ["O", 0.332, 0.8262, 0.8449], ["O", 0.1059, 0.3252, 0.7386], ["O", 0.1922, 0.8614, 0.6268], ["O", 0.8565, 0.2372, 0.8351], ["Y", 0.2858, 0.3158, 0.7622], ["Y", 0.6651, 0.0031, 0.6535], ["O", 0.4068, 0.6924, 0.9037], ["O", 0.8287, 0.1785, 0.9619], ["O", 0.1839, 0.32, 0.9059], ["O", 0.1844, 0.8184, 0.7814], ["In", 0.6635, 0.4893, 0.6472], ["O", 0.6152, 0.9184, 0.8524], ["O", 0.1499, 0.6869, 0.9092], ["O", 0.8249, 0.6621, 0.6245], ["O", 0.5033, 0.8327, 0.6791], ["O", 0.4769, 0.0443, 0.7432], ["In", 0.2068, 0.4762, 0.7082], ["In", 0.4101, 0.8594, 0.7137], ["O", 0.3208, 0.4836, 0.6726], ["In", 0.0041, 0.8156, 0.6432], ["O", 0.0393, 0.3852, 0.6775], ["O", 0.1377, 0.3062, 0.799], ["O", 0.4917, 0.5042, 0.9603], ["In", 0.3292, 0.3202, 0.6465], ["In", 0.8572, 0.3506, 0.9374], ["Y", 0.1625, 0.1661, 0.9378], ["O", 0.2352, 0.6638, 0.7261], ["O", 0.8379, 0.218, 0.9051], ["In", 0.653, 0.6195, 0.8188], ["O", 0.7565, 0.6939, 0.7416], ["In", 0.1676, 0.5028, 0.6431], ["O", 0.8506, 0.0708, 0.6824], ["In", 0.1809, 0.6335, 0.7678], ["In", 0.7032, 0.2928, 0.8315], ["O", 0.4991, 0.4979, 0.6246], ["In", 0.9343, 0.2935, 0.7921], ["Y", 0.6383, 0.4805, 0.9349], ["O", 0.6823, 0.3394, 0.6242], ["O", 0.0194, 0.6875, 0.8505], ["Y", 0.3288, 0.5055, 0.9338], ["O", 0.6191, 0.599, 0.6818], ["O", 0.5012, 0.9946, 0.962], ["O", 0.841, 0.6723, 0.7934], ["O", 0.3256, 0.6529, 0.9627], ["O", 0.8296, 0.5004, 0.9123], ["O", 0.9918, 0.0035, 0.9609], ["O", 0.3397, 0.6575, 0.6243], ["In", 0.4808, 0.4088, 0.7064], ["O", 0.293, 0.152, 0.7901], ["O", 0.8162, 0.6604, 0.961], ["Y", 0.1696, 0.0307, 0.7072], ["O", 0.9905, 0.9803, 0.624], ["O", 0.3965, 0.505, 0.7324], ["O", 0.5538, 0.843, 0.7434], ["O", 0.14, 0.4782, 0.8536], ["O", 0.6341, 0.1655, 0.6751], ["O", 0.7123, 0.2849, 0.7886], ["Y", 0.7425, 0.4778, 0.7685], ["In", 0.28, 0.4702, 0.8263], ["O", 0.0128, 0.1098, 0.8541], ["O", 0.6591, 0.3172, 0.9598], ["Y", 0.4854, 0.3551, 0.8705], ["O", 0.0033, 0.9453, 0.8086], ["O", 0.4898, 0.0066, 0.9095], ["O", 0.1822, 0.3324, 0.9624], ["O", 0.822, 0.515, 0.6772], ["O", 0.9798, 0.4926, 0.7784], ["O", 0.6474, 0.3997, 0.728], ["Y", 0.8207, 0.9826, 0.8327], ["In", 0.5483, 0.6632, 0.7576], ["O", 0.3336, 0.621, 0.7916], ["Y", 0.0046, 0.1422, 0.6498], ["In", 0.3638, 0.0216, 0.7803], ["In", 0.0009, 0.6809, 0.9376], ["O", 0.3203, 0.9664, 0.6933], ["O", 0.9479, 0.8007, 0.9109], ["Y", 0.8421, 0.6516, 0.8772], ["Y", 0.6896, 0.0228, 0.932], ["In", 0.9328, 0.1544, 0.7204], ["O", 0.0028, 0.0214, 0.7371], ["In", 0.1834, 0.6675, 0.8689], ["O", 0.1789, 0.1591, 0.6739], ["O", 0.9969, 0.5136, 0.9613], ["O", 0.9985, 0.4988, 0.6244], ["O", 0.1765, 0.8295, 0.9604]]}, "definitions": "The barrier for holes is the channel's valence edge less the insulator's, and that for electrons is the insulator's conduction edge less the channel's. By our own rule, the glass's valence edge passes over one filled level for every 20 anions, which in oxides usually puts it 0.2 to 0.7 eV under the highest, and with nitrogen can put it further. Its conduction edge passes over up to as many empty levels that are spread over fewer than ten atoms.", "run_times": ["r²SCAN and HSE06 on the channel's crystal (4 atoms): 11 s on 16 vCPUs (Intel Xeon).", "melt, quench and vibrations of the glass with PET-MAD, 6 runs (105 atoms): 1,404 to 2,245 s each on 4 vCPUs (AMD EPYC).", "r²SCAN relaxation of the glass in the DFT code, 6 runs (105 atoms): 129 to 662 s each on 16 vCPUs (AMD EPYC, Intel Xeon).", "levels of the glass in the DFT code, once with HSE06 and twice with dielectric-dependent PBE0, 6 runs (105 atoms): 390 to 559 s each on 16 vCPUs (Intel Xeon).", "melt and quench of the insulator on the channel with PET-MAD, 10 runs (292 atoms): 1,237 to 1,645 s each on 16 vCPUs (AMD EPYC).", "r²SCAN relaxation of the stack in the DFT code, 10 runs (382 atoms): 281 to 666 s each on 16 vCPUs (AMD EPYC, Intel Xeon)."]}